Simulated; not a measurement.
{"formula": "AlRhCl6", "space_group": "C2", "property": "electric field gradients and quadrupole couplings", "method": {"name": "r²SCAN+rVV10", "program": "dft", "known_error": "In our tests on 74 crystals, 83 quadrupole couplings of various elements lay typically 10% from the measured ones, and within 25% four times in five, though small ones can be far off."}, "notes": ["The gradients are for atoms at rest. Vzz is the tensor's principal value of largest size. A coupling is the size of eQVzz/h, for the isotope's tabulated quadrupole moment Q (Stone, IAEA, INDC(NDS)-0833, 2021). A site's number counts its element's sites in the structure's order.", "The remaining notes are on the crystal's structure and ground state.", "In our tests on compounds of Rh, Ir, Pd, Pt or Au with oxygen or a halogen, the gap in r²SCAN+rVV10 was typically 30 to 50% narrower than HSE06's, which may itself be too wide."], "caution": "Some of these results are doubtful; see the notes after them.", "structure": {"cell": {"a": 5.937, "b": 10.276, "c": 6.058, "beta": 108.34}, "sites": [["Al", "2a", 0, 0, 0], ["Rh", "2a", 0, 0.3333, 0], ["Cl", "4c", 0.2197, 0.1652, 0.2311], ["Cl", "4c", 0.2483, 0.991, 0.7711], ["Cl", "4c", 0.248, 0.8439, 0.2292]], "relaxed_in": "r²SCAN+rVV10", "starting_structure": "a calculated one from the Open Quantum Materials Database"}, "values": {"sites": {"Al": {"Vzz_1e21_V_per_m2": 0.25, "asymmetry": 0.04, "isotope": "27Al", "quadrupole_coupling_size_MHz": 0.894, "highest_NQR_line_MHz": 0.268}, "Rh": {"Vzz_1e21_V_per_m2": -0.112, "asymmetry": 0.51}, "Cl1": {"Vzz_1e21_V_per_m2": -16.6, "asymmetry": 0.84, "Vzz_axis": "at 89° to its shortest bond (to Al)", "isotope": "35Cl", "quadrupole_coupling_size_MHz": 32.7, "highest_NQR_line_MHz": 18.2}, "Cl2": {"Vzz_1e21_V_per_m2": -16.6, "asymmetry": 0.85, "Vzz_axis": "at 89° to its shortest bond (to Al)", "isotope": "35Cl", "quadrupole_coupling_size_MHz": 32.8, "highest_NQR_line_MHz": 18.3}, "Cl3": {"Vzz_1e21_V_per_m2": -16.7, "asymmetry": 0.85, "Vzz_axis": "at 89° to its shortest bond (to Al)", "isotope": "35Cl", "quadrupole_coupling_size_MHz": 32.9, "highest_NQR_line_MHz": 18.3}}}, "ground_state": {"method": "r²SCAN+rVV10", "program": "dft", "energy_above_hull_meV_per_atom": 0, "magnetic_order": "none"}, "notes_on_the_results": {"notes": ["By Löwdin's projections, Cl1's p orbital along the axis of Vzz holds 1.95 electrons, and the two across it 1.69 each on average; Cl2's p orbital along the axis of Vzz holds 1.95 electrons, and the two across it 1.69 each on average; Cl3's p orbital along the axis of Vzz holds 1.95 electrons, and the two across it 1.69 each on average. These counts move charge from anions to cations, so they compare only between sites with like neighbours, and to about 0.03 electron. In our tests such counts followed large changes of a gradient, but not always those of about 10%.", "Where the asymmetry is near 1, Vzz's sign and axis say little."]}, "run_times": {"this_property": ["r²SCAN+rVV10 single point with electric field gradients (8 atoms, 240 k-points): 29 s on 4 vCPUs (Intel Xeon).", "r²SCAN+rVV10 single point (8 atoms, 240 k-points): 42 s on 4 vCPUs (Intel Xeon).", "Together these used 4.7 vCPU-minutes."]}}